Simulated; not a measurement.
{"formula": "CsLi2SbI6", "space_group": "R-3", "property": "effective masses", "method": {"name": "r²SCAN+rVV10 without spin–orbit coupling or phonons, as the bare bands' conductivity masses, averaged over each edge's carriers at 300 K", "program": "The DFT code and BoltzTraP2 26.3.1", "known_error": "In our tests against HSE06 with spin–orbit coupling, r²SCAN's mean masses were 8% off for the electrons of 12 semiconductors and 13% off for the holes of nine, which were mostly too light."}, "notes": ["A carrier's mass is the harmonic mean over directions.", "The distance to the next band is the least at one k-point, among the states within 0.1 eV of the edge.", "Spin–orbit coupling on its heavy atoms can change the masses markedly.", "Coordinates of k are in the reciprocal axes of the conventional cell.", "The remaining notes are on the crystal's structure and ground state.", "The gap of a halide in r²SCAN+rVV10 is typically 25 to 35% too narrow, by our tests.", "With spin–orbit coupling a gap in r²SCAN+rVV10 is usually too narrow, so it needn't be nearer the real one than the gap without."], "caution": "Some of these results are doubtful; see the notes after them.", "values": {"electron_mass_mₑ": 2.6, "electron_masses_by_direction_mₑ": {"in the ab plane": 2.6, "along c": 2.6}, "electron_density_of_states_mass_mₑ": 6.9, "effective_density_of_conduction_states_at_300_K_per_cm3": 4.5e+20, "conduction_bottom_at": "zone-boundary point k = (0.5, 0, 0.5)", "distance_to_the_next_conduction_band_eV": 0.0, "hole_mass_mₑ": 2.2, "hole_masses_by_direction_mₑ": {"in the ab plane": 1.5, "along c": 26}, "hole_density_of_states_mass_mₑ": 8.5, "effective_density_of_valence_states_at_300_K_per_cm3": 6.2e+20, "valence_top_at": "near k = (0.25, −0.07, 0.81)", "distance_to_the_next_valence_band_eV": 0.35}, "structure": {"cell": {"a": 7.437, "c": 27.401}, "sites": [["Cs", "3a", 0, 0, 0], ["Li", "6c", 0, 0, 0.1665], ["Sb", "3b", 0, 0, 0.5], ["I", "18f", 0.0015, 0.3274, 0.2289]], "relaxed_in": "r²SCAN+rVV10", "starting_structure": "a calculated one from the Alexandria database"}, "ground_state": {"method": "r²SCAN+rVV10", "program": "dft", "energy_above_hull_meV_per_atom": 45, "magnetic_order": "none"}, "notes_on_the_results": {"notes": ["HSE06 puts the conduction bottom at zone-boundary point k = (0, 0, 1.5), so the electrons' masses may differ from these."]}, "run_times": {"this_property": ["r²SCAN+rVV10 single point with band energies, 5 runs (10 atoms, 25 k-points): from 8 s (bands at 35 k-points) to 37 s (bands at 320 k-points) on 16 vCPUs (Intel Xeon), summing to 1.9 min.", "r²SCAN+rVV10 single point with band energies, 2 runs (10 atoms, 25 k-points): 9 s (bands at 1 k-point) and 19 s (bands at 14 k-points) on 4 vCPUs (Intel Xeon).", "BoltzTraP2, band interpolation and Boltzmann transport (10 atoms, 6 bands, 546 irreducible k-points): 47 s on 4 vCPUs (AMD EPYC).", "Together these used 36 vCPU-minutes."]}}